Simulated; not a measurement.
{"material": "amorphous Hf₆₆Sc₂₀Zr₁₄ oxide", "family": "amorphous high-κ oxides", "design": {"base": "Hf", "second": "Sc", "second_percent": 20, "third": "Zr", "third_percent": 14, "fourth": null, "fourth_percent": 0, "nitrogen": 0}, "nominal_atomic_percent": {"Hf": 22.76, "O": 65.52, "Sc": 6.9, "Zr": 4.83}, "method": "One cell of this glass, which learned potentials quenched from the melt and DFT then relaxed. One cell's values scatter about the glass's. Springs kept the hot anions from pairing. So fast a quench leaves more disorder than a real glass has, and the composition may really crystallise or unmix. VASP then calculated the cells in r²SCAN+rVV10 at one k-point, without spin. A cell counts as relaxed if no force is over 0.15 eV/Å. A learned potential proposes how the ions follow a strain or a field, and directions in which it slides are pinned. That can leave one cell's modulus a fifth too high. The moduli are Voigt's averages, an upper bound. Neighbours are counted within 1.32 times the cation's usual distance to its three nearest anions, and their means are over the cations. The mean bond length averages each kind of bond's median. The formation energy is from the elements' crystals and molecules, whose runs had their own cutoff and k-meshes, with no correction. The electrons' responses are plain r²SCAN's. The spectrum is of independent electrons on a finer mesh, with the empty bands raised by HSE06's shift. Tauc's line is fitted where α is 30,000 to 200,000 per cm, and no gap is given where it ends well below the cells' lowest transitions. The index is at 633 nm, from ε∞ in a finite field, with that spectrum's dispersion.", "check_against_measurements": {"summary": "Against measurements on dense films and bulk glasses of oxides and oxynitrides, this method's mean error, and its root-mean-square error in a change, were: density 1% low and 5% (45 cases); Young's modulus 18% low and 21% (29 cases); index 1% high and 3% (34 cases); dielectric constant κ 3% low and 37% (76 cases); Tauc gap 13% low and 23% (31 cases, and 1 with no value). Over amorphous materials of all sorts, they were 1% high and 2% for 50 bond lengths, and 1% high and 13% for 53 coordination numbers. No formation energy or thermal conductivity was compared.", "properties": {"density": {"bar": "met", "least_change_taken_as_resolved": "12%"}, "Young's modulus": {"bar": "missed, with an error in a change of 21% (23% among films), against a bar of 11% and 64% for predicting no change", "least_change_taken_as_resolved": "26%"}, "refractive index": {"bar": "missed, with an error in a change of 4.1% among films, against a bar of 3.5% and 19% for predicting no change", "least_change_taken_as_resolved": "7%"}, "dielectric constant κ": {"bar": "missed, with an error in a change of 37% (45% among films), against a bar of 15% and 90% for predicting no change", "least_change_taken_as_resolved": "57%"}, "Tauc gap": {"bar": "missed, with an error in a change of 23%, against a bar of 9% and 39% for predicting no change", "least_change_taken_as_resolved": "26%"}, "mean bond length": {"bar": "missed, with an error in a change of 2.7% among films, against a bar of 2% and 22% for predicting no change", "least_change_taken_as_resolved": "4%"}, "mean coordination number": {"bar": "missed, with an error in a change of 13% (15% among films), against a bar of 10% and 69% for predicting no change", "least_change_taken_as_resolved": "17%"}}}, "atoms_in_the_cell": {"Hf": 22, "O": 63, "Sc": 6, "Zr": 5}, "density_g_per_cm3": 7.954, "youngs_modulus_gpa": 145.398, "mean_coordination": 6.242, "mean_bond_length_angstrom": 2.101, "formation_energy_ev_per_atom": -3.744, "bulk_modulus_gpa": 138.458, "shear_modulus_gpa": 54.868, "failures": [], "structure_from_the_learned_potential": {"cubic_cell_side_angstrom": 10.598, "positions_angstrom": {"Hf": [[4.577, 3.819, 6.512], [7.538, 6.337, 0.097], [6.752, 8.863, 5.946], [9.526, 7.025, 7.602], [3.964, 2.978, 3.375], [9.481, 5.414, 2.645], [3.646, 10.255, 3.591], [6.171, 0.135, 1.202], [1.848, 4.733, 8.458], [0.835, 8.054, 5.013], [1.351, 4.888, 5.222], [0.545, 0.702, 2.681], [0.075, 10.179, 8.256], [4.648, 6.915, 8.574], [3.999, 6.997, 5.259], [5.378, 7.793, 2.375], [7.188, 3.276, 1.361], [4.073, 1.793, 9.314], [9.37, 3.119, 5.964], [1.704, 1.754, 6.25], [7.245, 4.127, 8.384], [1.662, 3.332, 1.082]], "O": [[10.326, 8.962, 6.568], [8.251, 5.914, 8.832], [5.281, 2.595, 5.001], [8.376, 6.759, 3.729], [0.76, 3.696, 6.758], [10.397, 1.217, 6.905], [8.174, 1.726, 5.261], [4.842, 1.107, 2.884], [3.052, 4.576, 2.261], [5.928, 7.413, 4.412], [8.966, 7.272, 1.19], [4.995, 0.294, 8.175], [4.954, 5.147, 4.86], [2.049, 10.03, 2.358], [3.068, 0.609, 10.421], [0.149, 7.251, 3.165], [3.434, 3.366, 10.576], [7.795, 4.425, 6.203], [7.632, 10.237, 7.113], [7.779, 4.261, 3.282], [5.855, 2.731, 7.892], [10.491, 9.662, 4.084], [9.589, 8.468, 8.962], [2.275, 2.067, 2.594], [0.242, 1.595, 4.546], [9.27, 0.643, 9.174], [6.288, 4.599, 10.276], [5.336, 10.132, 5.025], [3.114, 2.852, 7.66], [0.659, 4.999, 1.675], [7.338, 1.448, 2.288], [2.251, 6.402, 4.27], [0.138, 6.447, 5.962], [7.923, 9.687, 4.477], [0.482, 6.059, 8.507], [1.446, 7.773, 0.702], [3.772, 8.228, 3.611], [7.05, 10.043, 10.182], [3.44, 8.559, 8.944], [5.951, 7.318, 9.916], [2.009, 0.281, 7.66], [3.383, 5.657, 9.501], [4.995, 8.023, 6.836], [0.943, 3.444, 9.718], [2.754, 3.369, 5.052], [7.851, 7.214, 6.34], [10.239, 4.341, 4.336], [5.363, 3.63, 2.051], [8.633, 4.674, 0.919], [9.007, 3.194, 7.959], [7.812, 2.62, 10.026], [2.819, 0.516, 5.154], [3.005, 5.508, 6.719], [9.817, 9.938, 1.669], [4.544, 9.5, 1.468], [6.249, 6.118, 1.746], [6.982, 9.014, 2.143], [0.023, 2.06, 1.212], [5.584, 5.298, 7.579], [3.816, 6.908, 1.309], [5.671, 1.63, 10.533], [0.977, 9.893, 9.983], [2.567, 8.415, 5.941]], "Sc": [[10.317, 8.57, 0.242], [9.411, 0.1, 5.481], [6.496, 1.125, 4.323], [1.934, 6.53, 2.171], [9.765, 2.428, 9.814], [3.641, 9.765, 7.188]], "Zr": [[4.496, 5.054, 0.74], [8.908, 8.643, 2.949], [2.797, 9.259, 0.177], [7.061, 5.587, 4.716], [7.091, 0.76, 8.792]]}}, "structure_relaxed_by_dft": {"cubic_cell_side_angstrom": 10.572, "positions_angstrom": {"Hf": [[4.566, 3.802, 6.49], [7.528, 6.308, 0.094], [6.728, 8.823, 5.93], [9.507, 7.015, 7.573], [3.953, 2.961, 3.371], [9.45, 5.403, 2.623], [3.637, 10.203, 3.574], [6.155, 0.131, 1.196], [1.841, 4.713, 8.429], [0.842, 8.055, 4.994], [1.342, 4.89, 5.209], [0.537, 0.717, 2.694], [0.097, 10.156, 8.237], [4.624, 6.887, 8.556], [3.985, 6.974, 5.251], [5.373, 7.762, 2.363], [7.158, 3.248, 1.338], [4.087, 1.807, 9.298], [9.358, 3.104, 5.926], [1.699, 1.759, 6.229], [7.239, 4.118, 8.345], [1.658, 3.326, 1.087]], "O": [[10.311, 8.938, 6.551], [8.222, 5.907, 8.8], [5.266, 2.573, 4.996], [8.356, 6.749, 3.722], [0.757, 3.696, 6.743], [10.376, 1.211, 6.898], [8.129, 1.714, 5.269], [4.836, 1.093, 2.877], [3.037, 4.564, 2.262], [5.91, 7.394, 4.402], [8.943, 7.257, 1.186], [5.011, 0.289, 8.163], [4.933, 5.123, 4.832], [2.027, 9.995, 2.342], [3.098, 0.594, 10.384], [0.146, 7.259, 3.155], [3.434, 3.343, 10.566], [7.773, 4.406, 6.178], [7.643, 10.192, 7.085], [7.767, 4.24, 3.261], [5.835, 2.718, 7.879], [10.457, 9.67, 4.089], [9.576, 8.455, 8.936], [2.261, 2.057, 2.591], [0.204, 1.649, 4.552], [9.262, 0.634, 9.16], [6.276, 4.572, 10.249], [5.284, 10.097, 5.038], [3.103, 2.861, 7.656], [0.652, 4.993, 1.674], [7.327, 1.435, 2.28], [2.235, 6.4, 4.261], [0.144, 6.443, 5.94], [7.88, 9.67, 4.466], [0.471, 6.04, 8.479], [1.426, 7.74, 0.684], [3.758, 8.186, 3.591], [7.025, 10.01, 10.143], [3.43, 8.53, 8.923], [5.895, 7.264, 9.941], [2.028, 0.284, 7.627], [3.37, 5.622, 9.486], [4.986, 7.989, 6.826], [0.952, 3.44, 9.702], [2.757, 3.376, 5.054], [7.831, 7.185, 6.321], [10.212, 4.354, 4.318], [5.345, 3.61, 2.054], [8.611, 4.656, 0.896], [8.995, 3.177, 7.924], [7.802, 2.616, 9.974], [2.763, 0.556, 5.065], [2.998, 5.514, 6.702], [9.788, 9.933, 1.675], [4.532, 9.477, 1.478], [6.254, 6.085, 1.761], [6.962, 8.996, 2.147], [0.015, 2.063, 1.22], [5.566, 5.284, 7.552], [3.807, 6.895, 1.303], [5.682, 1.657, 10.534], [0.989, 9.884, 9.972], [2.579, 8.424, 5.909]], "Sc": [[10.28, 8.57, 0.238], [9.358, 0.093, 5.498], [6.478, 1.104, 4.316], [1.93, 6.52, 2.163], [9.751, 2.425, 9.792], [3.659, 9.737, 7.191]], "Zr": [[4.49, 5.037, 0.737], [8.886, 8.631, 2.947], [2.789, 9.225, 0.196], [7.039, 5.561, 4.688], [7.095, 0.764, 8.759]]}}, "run_times": ["melt and quench on the learned potential PET-MAD-S 1.6 (with VASP's single points, to correct its pressure), 6 runs (96 to 104 atoms): 5,856 to 10,837 s each on 4 vCPUs (AMD EPYC).", "r²SCAN+rVV10 relaxation in VASP, 6 runs (96 to 104 atoms): 298 to 1,497 s each on 16 vCPUs (AMD EPYC, Intel Xeon).", "r²SCAN response to a field in VASP, 4 runs (99 to 104 atoms): 1,790 to 3,824 s each on 16 vCPUs (AMD EPYC).", "r²SCAN+rVV10 force constants in VASP, 4 runs (99 to 104 atoms): 446 to 1,274 s each on 16 vCPUs (AMD EPYC).", "r²SCAN+rVV10 elastic constants in VASP, 6 runs (96 to 104 atoms): 558 to 1,457 s each on 16 vCPUs (AMD EPYC, Intel Xeon).", "HSE06 levels in VASP, 4 runs (99 to 104 atoms): 185 to 516 s each on 16 vCPUs (AMD EPYC, Intel Xeon).", "r²SCAN optical spectrum in VASP, 4 runs (99 to 104 atoms): 716 to 1,108 s each on 16 vCPUs (AMD EPYC, Intel Xeon)."]}